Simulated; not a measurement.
{"formula": "Ba2Zn15Al2", "space_group": "R-3m", "property": "orbital make-up of the electronic states", "method": {"name": "r²SCAN, with Löwdin's projections of the states", "program": "our DFT code", "known_error": "In our tests on 61 crystals, our DFT code and VASP agreed within 0.05 eV on a centre and 1 point on a share nine times in ten, but another choice of orbitals often changes a share by 10 to 60% of itself, and typically moves a centre by 0.1 eV, or by 0.3 for an early metal's d and 0.7 for a metal's p."}, "notes": ["Our DFT code projects the states on free atoms' orbitals, made orthogonal by Löwdin's method, and our own script averages over energy, so counts and shares are approximate.", "A shell's centre is the mean energy of the middle 80% of its filled states, over all its element's atoms, and its marks are the means around their 10% and 90% points. Its count includes its share of the bonds, so a formally empty shell has one too.", "In our tests against measurement (in arXiv:1505.05245 and arXiv:2007.11150), r²SCAN put the d states of Zn and Cd 1.6 to 3.2 eV too high.", "Energies are from the Fermi level, and states are counted down to −17 eV. A shell may have gaps between its marks, so its centre is a mean and needn't be a level. Weight in a distant band can pull a mark far out, and the centre too.", "Densities of states are of both spins, and are converged to about 5%, except beside narrow peaks and in dips. Those at the Fermi level are averaged over about 0.1 eV, so beside a steep edge they take in its tail.", "The empty d shell of Ba is projected on for the shares, and not for the counts.", "The d shell of Ba is wide enough to take in part of the neighbours' states, so its weight at the Fermi level can be too high.", "These states are calculated without spin–orbit coupling, which would split Ba 5p."], "caution": "Some of these results are doubtful; see the notes after them.", "structure": {"cell": {"a": 9.26, "c": 13.46}, "sites": [["Ba", "6c", 0, 0, 0.3409], ["Zn", "9d", 0.5, 0, 0.5], ["Zn", "18f", 0.2842, 0, 0], ["Zn", "18h", 0.167, 0.833, 0.4925], ["Al", "6c", 0, 0, 0.0979]], "relaxed_in": "r²SCAN", "starting_structure": "a calculated one from the Alexandria database"}, "values": {"filled_shells": {"Ba 5p": {"electrons_per_atom": 6.0, "centre_eV": -13.18, "lower_mark_eV": -13.3, "upper_mark_eV": -12.1}, "Zn 3d": {"electrons_per_atom": 10.0, "centre_eV": -7.63, "lower_mark_eV": -8.2, "upper_mark_eV": -7.1}, "Al 3p": {"electrons_per_atom": 3.3, "centre_eV": -3.65, "lower_mark_eV": -8.4, "upper_mark_eV": -0.7}}, "states_at_the_fermi_level_per_eV_per_atom": 0.19, "mean_states_per_eV_per_atom_in_ranges_from_the_fermi_level": {"−1.5 to 0 eV": 0.35, "−0.3 to 0 eV": 0.26, "0 to 0.3 eV": 0.2, "0 to 1.5 eV": 0.26}, "shares_at_the_fermi_level_percent": {"Ba 5d": 27, "Al 3p": 11, "Zn 3d": 2, "the rest": 60}, "states_at_the_fermi_level_per_eV_per_atom_of_its_element": {"Ba 5d": 0.48, "Zn 3d": 0.005, "Al 3p": 0.19}}, "ground_state": {"method": "r²SCAN", "program": "our DFT code", "energy_above_hull_meV_per_atom": 62, "magnetic_order": "none"}, "notes_on_the_results": {"notes": ["Within 1.5 eV of the Fermi level the density of states, per eV and atom and averaged over about 0.1 eV, is highest (0.41) at −0.70 eV. Within 1.5 eV of the Fermi level it is lowest (0.17) at +0.05 eV.", "The rest of the states lies in shells that aren't named, such as most elements' outer s, or in no orbital, as between the atoms. At the Fermi level it is so large that the named shells are a poor description. Most metals' empty p shells aren't projected on, so their neighbours' counts and shares take in part of that weight."]}, "run_times": {"this_property": ["Our DFT code, r²SCAN single point with density of states, 2 runs (19 atoms, 5×5×5 k-mesh, 10×10×10 k-mesh for the density of states): 23 to 43 s each on 16 vCPUs.", "Of these, the runs added for the analysis of the shells (methods run: r²SCAN) used 11 vCPU-minutes.", "Of these, the runs added for the analysis of the Fermi level (methods run: r²SCAN) used 6.1 vCPU-minutes.", "A calculation may also rest on runs that weren't added for it."]}}